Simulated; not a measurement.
{"formula": "ZrTi2Ni2Pd2As4", "space_group": "Pm", "property": "electric field gradients and quadrupole couplings", "method": {"name": "r²SCAN", "program": "our DFT code", "known_error": "In our tests on 74 crystals, 83 quadrupole couplings of various elements lay typically 10% from the measured ones, and within 25% four times in five, though small ones can be far off."}, "notes": ["The gradients are for atoms at rest. Vzz is the tensor's principal value of largest size. A coupling is the size of eQVzz/h, for the isotope's tabulated quadrupole moment Q (Stone, IAEA, INDC(NDS)-0833, 2021). A site's number counts its element's sites in the structure's order."], "caution": "Some of these results are doubtful; see the notes after them.", "values": {"sites": {"Zr": {"Vzz_1e21_V_per_m2": 4.3, "asymmetry": 0.69, "isotope": "91Zr", "quadrupole_coupling_size_MHz": 18.3, "highest_NQR_line_MHz": 5.09}, "Ti1": {"Vzz_1e21_V_per_m2": -1.63, "asymmetry": 0.24, "isotope": "49Ti", "quadrupole_coupling_size_MHz": 9.75, "highest_NQR_line_MHz": 2.08}, "Ti2": {"Vzz_1e21_V_per_m2": -1.67, "asymmetry": 0.23, "isotope": "49Ti", "quadrupole_coupling_size_MHz": 9.94, "highest_NQR_line_MHz": 2.12}, "Ni1": {"Vzz_1e21_V_per_m2": 1.15, "asymmetry": 0.08, "isotope": "61Ni", "quadrupole_coupling_size_MHz": 4.51, "highest_NQR_line_MHz": 2.26}, "Ni2": {"Vzz_1e21_V_per_m2": 2.92, "asymmetry": 0.21, "isotope": "61Ni", "quadrupole_coupling_size_MHz": 11.4, "highest_NQR_line_MHz": 5.76}, "Pd1": {"Vzz_1e21_V_per_m2": null}, "Pd2": {"Vzz_1e21_V_per_m2": null}, "As1": {"Vzz_1e21_V_per_m2": 8.29, "asymmetry": 0.1, "Vzz_axis": "towards a neighbouring Ni", "isotope": "75As", "quadrupole_coupling_size_MHz": 62.3, "highest_NQR_line_MHz": 31.2}, "As2": {"Vzz_1e21_V_per_m2": 4.81, "asymmetry": 0.77, "Vzz_axis": "at 24° to its shortest bond (to Ni)", "isotope": "75As", "quadrupole_coupling_size_MHz": 36.2, "highest_NQR_line_MHz": 19.8}, "As3": {"Vzz_1e21_V_per_m2": -4.3, "asymmetry": 0.23, "Vzz_axis": "along b", "isotope": "75As", "quadrupole_coupling_size_MHz": 32.3, "highest_NQR_line_MHz": 16.3}, "As4": {"Vzz_1e21_V_per_m2": 13.2, "asymmetry": 0.82, "Vzz_axis": "at 55° to its shortest bond (to Ni)", "isotope": "75As", "quadrupole_coupling_size_MHz": 99.4, "highest_NQR_line_MHz": 55.0}}}, "structure": {"cell": {"a": 6.324, "b": 3.785, "c": 7.435, "beta": 91.25}, "sites": [["Zr", "1a", 0, 0, 0], ["Ti", "1b", 0.0734, 0.5, 0.3795], ["Ti", "1b", 0.5664, 0.5, 0.4919], ["Ni", "1a", 0.3916, 0, 0.2499], ["Ni", "1a", 0.9053, 0, 0.6272], ["Pd", "1b", 0.1763, 0.5, 0.7498], ["Pd", "1b", 0.6845, 0.5, 0.1147], ["As", "1a", 0.2956, 0, 0.5545], ["As", "1a", 0.7842, 0, 0.3284], ["As", "1b", 0.2924, 0.5, 0.0823], ["As", "1b", 0.764, 0.5, 0.7852]], "relaxed_in": "r²SCAN", "starting_structure": "a calculated one from the Open Quantum Materials Database"}, "ground_state": {"method": "r²SCAN", "program": "our DFT code", "energy_above_hull_meV_per_atom": 16, "magnetic_order": "none"}, "notes_on_the_results": {"notes": ["In 10²¹ V/m², Vzz comes out as −2.79 (asymmetry 0.20) at Pd1 and −4.31 (asymmetry 0.72) at Pd2. That isn't given as a value, since it's what is left of large parts that cancel, on which our codes have disagreed.", "By Löwdin's projections, As1's p orbital along the axis of Vzz holds 1.25 electrons, and the two across it 1.33 each on average; As2's p orbital along the axis of Vzz holds 1.31 electrons, and the two across it 1.33 each on average; As4's p orbital along the axis of Vzz holds 1.19 electrons, and the two across it 1.31 each on average. These counts move charge from anions to cations, so they compare only between sites with like neighbours, and to about 0.03 electron. In our tests an imbalance of under 0.2 electron followed the gradient poorly.", "The gradient at Ni1 and Ni2 is less sure than the known error says. In our repeats of gradients over 0.3 × 10²¹ V/m² that passed our other checks, our DFT code's and VASP's sizes differed by over a quarter at 17 of 48 sites of Ni and 12 of 44 of Ir, against 4% of all others.", "At Zr, Ti1, Ti2, Ni1 and Ni2, a coarser mesh of k-points may change the gradient by up to a quarter, or by 0.04 × 10²¹ V/m² where it is small.", "Where the asymmetry is near 1, Vzz's sign and axis say little."]}, "run_times": {"this_property": ["Our DFT code, r²SCAN single point with electric field gradients, 2 runs (11 atoms): 34 s (480 k-points) and 50 s (1,008 k-points) on 16 vCPUs (AMD EPYC).", "Our DFT code, r²SCAN single point (11 atoms, 480 k-points): 51 s on 16 vCPUs (AMD EPYC).", "Together these used 36 vCPU-minutes."]}}